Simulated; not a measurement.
{"formula": "Mn3OF5", "space_group": "P1", "property": "orbital make-up of the electronic states", "method": {"name": "r²SCAN+U (U = 1.7 eV on Mn), with Löwdin's projections of the states", "program": "our DFT code", "known_error": "In our tests on eleven compounds of Cr to Ni, VASP's U, which acts on other orbitals than our DFT code's, gave the d states 1 to 9 points more of the valence edge, in one made the lowest empty state another band's, and moved the d states' centre up by up to 0.4 eV and the anion's p down by up to 0.6 in the five where those were compared, while another choice of orbitals often changes a share by 10 to 60% of itself."}, "notes": ["Our DFT code projects the states on free atoms' orbitals, made orthogonal by Löwdin's method, and our own script averages over energy, so counts and shares are approximate.", "A shell's centre is the mean energy of the middle 80% of its filled states, over all its element's atoms, and its marks are the means around their 10% and 90% points. Its count includes its share of the bonds, so a formally empty shell has one too.", "What a shell has below the lowest energy that is counted, as in the 2s bands of N, O and F, is left out, so its count can be short.", "Energies are from the Fermi level, and states are counted down to −12 eV. A shell may have gaps between its marks, so its centre is a mean and needn't be a level. Weight in a distant band can pull a mark far out, and the centre too.", "The U lowers the filled states of the shell that it acts on and raises the empty ones, so these figures depend on its size.", "Densities of states are of both spins, and are converged to about 5%, except beside narrow peaks and in dips. Those at the Fermi level are averaged over about 0.1 eV, so beside a steep edge they take in its tail.", "The rest of the states lies in shells that aren't named, such as most elements' outer s, or in no orbital, as between the atoms. Most metals' empty p shells aren't projected on, so their neighbours' counts and shares take in part of that weight.", "The remaining notes are on the crystal's structure and ground state.", "r²SCAN+U can choose the wrong magnetic order, or give one to a crystal that really has none."], "caution": "The crystal's structure or ground state is in some doubt; see the notes after the results.", "structure": {"cell": {"a": 5.796, "b": 5.808, "c": 7.464, "alpha": 73.66, "beta": 73.03, "gamma": 70.84}, "sites": [["Mn", "1a", 0, 0, 0], ["Mn", "1a", 0.0116, 0.0249, 0.5], ["Mn", "1a", 0.3188, 0.3387, 0.1773], ["Mn", "1a", 0.3616, 0.3549, 0.6707], ["Mn", "1a", 0.6786, 0.655, 0.8226], ["Mn", "1a", 0.7007, 0.6412, 0.3487], ["O", "1a", 0.5952, 0.558, 0.6183], ["O", "1a", 0.9841, 0.3648, 0.3365], ["F", "1a", 0.0517, 0.6637, 0.6743], ["F", "1a", 0.1253, 0.1324, 0.6995], ["F", "1a", 0.2302, 0.2405, 0.9714], ["F", "1a", 0.3113, 0.698, 0.9939], ["F", "1a", 0.4016, 0.945, 0.3344], ["F", "1a", 0.4395, 0.4241, 0.3696], ["F", "1a", 0.65, 0.0307, 0.6857], ["F", "1a", 0.6789, 0.2958, 0.0078], ["F", "1a", 0.7737, 0.741, 0.055], ["F", "1a", 0.9179, 0.9, 0.3019]], "relaxed_in": "r²SCAN+U (U = 1.7 eV on Mn)", "starting_structure": "a calculated one from the Materials Project"}, "values": {"filled_shells": {"Mn 3d": {"electrons_per_atom": 5.0, "centre_eV": -3.33, "lower_mark_eV": -6.4, "upper_mark_eV": -1.3}, "O 2p": {"electrons_per_atom": 5.1, "centre_eV": -3.59, "lower_mark_eV": -5.9, "upper_mark_eV": -1.1}, "F 2p": {"electrons_per_atom": 5.7, "centre_eV": -5.62, "lower_mark_eV": -7.1, "upper_mark_eV": -3.7}}, "states_at_the_fermi_level_per_eV_per_atom": 0.19, "mean_states_per_eV_per_atom_in_ranges_from_the_fermi_level": {"−1.5 to 0 eV": 0.27, "−0.3 to 0 eV": 0.16, "0 to 0.3 eV": 0.19, "0 to 1.5 eV": 0.075}, "shares_at_the_fermi_level_percent": {"Mn 3d": 53, "O 2p": 30, "F 2p": 14, "the rest": 4}, "states_at_the_fermi_level_per_eV_per_atom_of_its_element": {"Mn 3d": 0.31, "O 2p": 0.52, "F 2p": 0.048}}, "ground_state": {"method": "r²SCAN+U", "program": "our DFT code", "energy_above_hull_meV_per_atom": 43, "magnetic_order": "ferrimagnetic", "kind_of_order_is_decided_in_this_method": false}, "notes_on_the_results": {"notes": ["Within 1.5 eV of the Fermi level the density of states, per eV and atom and averaged over about 0.1 eV, is highest (0.82) at −1.20 eV. It stays above half of that from −1.63 to −1.07 eV, which reaches beyond those 1.5 eV. Within 1.5 eV of the Fermi level it is lowest (0.000) at the upper end of that range.", "The remaining notes are on the crystal's structure and ground state.", "Another structure of this formula, one from the Materials Project in space group C2/m, lies 22 meV per atom below the crystal.", "The magnetic order is undecided, since the lowest states are too close to rank with confidence.", "The electrons with a U may settle in several states, and this is the lowest that a search found in this cell.", "The crystal comes out as a metal with its U, which suits insulators: a U favours moments, and an order of charges or orbitals that would open a gap can be missed."]}, "run_times": {"this_property": ["Our DFT code, r²SCAN+U single point with density of states (18 atoms, 245 k-points, 1,440-point k-mesh for the density of states, spin-polarised): 5.3 min on 16 vCPUs (AMD EPYC)."]}}